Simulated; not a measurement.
{"formula": "Mg8Zn2Al", "space_group": "Immm", "property": "orbital make-up of the electronic states", "method": {"name": "r²SCAN, with Löwdin's projections of the states", "program": "our DFT code", "known_error": "In our tests on 61 crystals, our DFT code and VASP agreed within 0.05 eV on a centre and 1 point on a share nine times in ten, but another choice of orbitals often changes a share by 10 to 60% of itself, and typically moves a centre by 0.1 eV, or by 0.3 for an early metal's d and 0.7 for a metal's p."}, "notes": ["Our DFT code projects the states on free atoms' orbitals, made orthogonal by Löwdin's method, and our own script averages over energy, so counts and shares are approximate.", "A shell's centre is the mean energy of the middle 80% of its filled states, over all its element's atoms, and its marks are the means around their 10% and 90% points. Its count includes its share of the bonds, so a formally empty shell has one too.", "In our tests against measurement (in arXiv:1505.05245 and arXiv:2007.11150), r²SCAN put the d states of Zn and Cd 1.6 to 3.2 eV too high.", "Energies are from the Fermi level, and states are counted down to −17 eV. A shell may have gaps between its marks, so its centre is a mean and needn't be a level. Weight in a distant band can pull a mark far out, and the centre too.", "Densities of states are of both spins, and are converged to about 5%, except beside narrow peaks and in dips. Those at the Fermi level are averaged over about 0.1 eV, so beside a steep edge they take in its tail."], "caution": "Some of these results are doubtful; see the notes after them.", "values": {"filled_shells": {"Zn 3d": {"electrons_per_atom": 10.0, "centre_eV": -7.57, "lower_mark_eV": -7.6, "upper_mark_eV": -7.5}, "Al 3p": {"electrons_per_atom": 3.8, "centre_eV": -2.56, "lower_mark_eV": -5.0, "upper_mark_eV": -0.7}}, "states_at_the_fermi_level_per_eV_per_atom": 0.31, "mean_states_per_eV_per_atom_in_ranges_from_the_fermi_level": {"−1.5 to 0 eV": 0.34, "−0.3 to 0 eV": 0.32, "0 to 0.3 eV": 0.32, "0 to 1.5 eV": 0.36}, "shares_at_the_fermi_level_percent": {"Al 3p": 13, "the rest": 87}, "states_at_the_fermi_level_per_eV_per_atom_of_its_element": {"Zn 3d": 0.005, "Al 3p": 0.45}}, "structure": {"cell": {"a": 4.519, "b": 7.242, "c": 13.625}, "sites": [["Mg", "4g", 0, 0.2947, 0], ["Mg", "4i", 0, 0, 0.1558], ["Mg", "8l", 0, 0.2228, 0.34], ["Zn", "4j", 0.5, 0, 0.3154], ["Al", "2b", 0, 0.5, 0.5]], "relaxed_in": "r²SCAN", "starting_structure": "a calculated one from the Alexandria database"}, "ground_state": {"method": "r²SCAN", "program": "our DFT code", "energy_above_hull_meV_per_atom": 38, "magnetic_order": "none"}, "notes_on_the_results": {"notes": ["Within 1.5 eV of the Fermi level the density of states, per eV and atom and averaged over about 0.1 eV, is highest (0.41) at +1.40 eV. Within 1.5 eV of the Fermi level it is lowest (0.30) at +0.05 eV.", "The rest of the states lies in shells that aren't named, such as most elements' outer s, or in no orbital, as between the atoms. At the Fermi level it is so large that the named shells are a poor description. Most metals' empty p shells aren't projected on, so their neighbours' counts and shares take in part of that weight."]}, "run_times": {"this_property": ["Our DFT code, r²SCAN single point with density of states (11 atoms, 8×8×8 k-mesh, 15×15×15 k-mesh for the density of states): 38 s on 16 vCPUs (AMD EPYC)."]}}